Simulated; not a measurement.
{"formula": "Ca2Nb2O7", "space_group": "Cmc2_1", "property": "piezoelectric response", "method": {"name": "r²SCAN, from the Berry phases and stresses of strained cells, the Born charges and the vibrations at Γ, at 0 K", "program": "dft", "known_error": "In our tests of r²SCAN on three crystals like wurtzite, d₃₃ was 2 to 20% from the measured one, and a soft crystal's coefficients, or those whose electrons' and atoms' parts largely cancel, can be much further off."}, "notes": ["The coefficients are the independent ones of one domain, in Voigt's notation, with x along a and y in the plane of a and b. e is for a held strain, and d for a free crystal. Both change sign in the inverted crystal.", "The remaining notes are on the crystal's structure and ground state.", "In a wide-gap oxide of Ti, V, Nb, Ta, Mo or W, the gap in r²SCAN is typically 0 to 15% below the measured edge of absorption, by our tests."], "caution": "Some of these results are doubtful; see the notes after them.", "values": {"largest_longitudinal_e_C_per_m2": 2.19, "largest_longitudinal_d_pC_per_N": null, "largest_shear_d_pC_per_N": null, "size_of_hydrostatic_d_pC_per_N": 3.6, "largest_longitudinal_g_mV_m_per_N": 76.4, "largest_thickness_coupling_k2_percent": 8.4, "largest_shear_thickness_coupling_k2_percent": null, "largest_clamped_film_e31f_C_per_m2": 3.91, "largest_harvesting_figure_GPa": null, "e_C_per_m2": {"e15": -0.84, "e24": 2.25, "e31": 0.86, "e32": 0.38, "e33": -2.19}, "d_pC_per_N": null, "elastic_constants_GPa": {"C11": 292, "C12": 64.6, "C13": 117, "C22": 148, "C23": 57.7, "C33": 194, "C44": 22.5, "C55": 88.9, "C66": 68.2}}, "structure": {"cell": {"a": 3.879, "b": 26.363, "c": 5.594}, "sites": [["Ca", "4a", 0, 0.0505, 0], ["Ca", "4a", 0, 0.2127, 0.4448], ["Nb", "4a", 0, 0.3388, 0.4875], ["Nb", "4a", 0, 0.4415, 0.0109], ["O", "4a", 0, 0.0452, 0.5534], ["O", "4a", 0, 0.1485, 0.0271], ["O", "4a", 0, 0.2829, 0.6988], ["O", "4a", 0, 0.3007, 0.2139], ["O", "4a", 0, 0.3839, 0.8358], ["O", "4a", 0, 0.4111, 0.339], ["O", "4a", 0, 0.4858, 0.735]], "relaxed_in": "r²SCAN", "starting_structure": "a guess, made by putting other elements into another crystal's structure, and relaxing or resizing it with learned potentials"}, "ground_state": {"method": "r²SCAN", "program": "dft", "energy_above_hull_meV_per_atom": 22, "magnetic_order": "none"}, "notes_on_the_results": {"notes": ["Strain coefficients, for a free crystal, as calculated but too unsure to count: d₁₅ = −9.5, d₂₄ = 100, d₃₁ = 9.0, d₃₂ = 5.8 and d₃₃ = −18.4 pC/N.", "The longitudinal e is largest in size along c, at −2.19 C/m². Of that, −0.14 comes from the electrons with the atoms held, and −2.05 from the atoms' shifts.", "A plate's most nearly longitudinal thickness vibration has a coupling k² of up to 8.4%, with the plate's normal along c. Along it, the static permittivity with the cell held is 30.3, and the stiffness against stretching is 194 GPa. A shear thickness vibration's k² is too unsure to count as a result, since a small error in the forces would change it by more than a quarter.", "In a film that its substrate holds in the plane, the transverse coefficient e₃₁,f, which is the charge on its faces for a stretch in the plane, is up to 3.91 C/m² in size, with the film's normal along (x, y, z) = (0.00, 0.93, 0.38). With that normal, e₃₁,f is −3.91 C/m² for a stretch along (x, y, z) = (0.00, −0.38, 0.93), against −1.17 for one across that. Of the −3.91, −0.15 comes from the electrons with the atoms held, and −3.76 from the atoms' shifts, to which the vibration at 56 cm⁻¹ (49% Nb, 32% O and 19% Ca, by kinetic energy) gives −3.19. Its square over the permittivity is too unsure to count as a result, since a small error in the forces would change that by more than a quarter.", "The strain coefficients d are too unsure to count one by one, since together they would change by more than a quarter with C₁₁, C₂₂, … C₆₆ each 1 GPa stiffer and the vibrations stiffer by their likely error. Most of that change comes from the vibrations, the lowest of which is at 56 cm⁻¹. So stiffened, the largest longitudinal d would be 23.5 pC/N and the largest shear coefficient would be 63.4 pC/N. A plate's largest voltage coefficient g is less sensitive, and is 76.4 mV m/N in size, with the field along (x, y, z) = (0.00, 0.81, 0.59). The hydrostatic coefficient, which is the polarisation that an equal pressure on all sides gives, is less sensitive, and is 3.6 pC/N in size. For a field along the polar axis, in whichever sense gives the larger result, the least of the three principal strain coefficients is −9.0 pC/N.", "Those oversensitive figures came out as follows: the shear k² 39.5%, e₃₁,f²/ε 40.6 GPa, the largest longitudinal d 37.6 pC/N and the largest shear coefficient 100.0 pC/N.", "The remaining notes are on the crystal's structure and ground state.", "The crystal lies 22 meV per atom above another structure of this formula, in space group Pna2_1."]}, "run_times": {"this_property": ["r²SCAN DFPT Γ-point phonons, permittivity and Born charges with their ground state (22 atoms, 40 k-points, further k-points of its own for the field's response): 76 s on 16 vCPUs (AMD EPYC).", "r²SCAN DFPT Γ-point phonons with their ground state (22 atoms, 160 k-points): 2.4 min on 16 vCPUs (AMD EPYC).", "r²SCAN single point with Berry-phase polarisation, 7 runs (22 atoms, 245 k-points): 14 to 25 s each on 16 vCPUs (AMD EPYC), summing to 2.3 min.", "Together these used 96 vCPU-minutes."]}}